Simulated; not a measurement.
{"formula": "La14Co3Pt6", "space_group": "P3m1", "property": "electric field gradients and quadrupole couplings", "method": {"name": "r²SCAN", "program": "dft", "known_error": "These runs use's own PAW data, which differ from the ground state's."}, "notes": ["The gradients are for atoms at rest. Vzz is the tensor's principal value of largest size. A coupling is the size of eQVzz/h, for the isotope's tabulated quadrupole moment Q (Stone, IAEA, INDC(NDS)-0833, 2021). A site's number counts its element's sites in the structure's order.", "Spin–orbit coupling is left out, which can move the gradients at and beside Pt. In our tests it moved some heavy elements' by next to nothing, and Bi's in Bi₂Se₃ by over half.", "The remaining notes are on the crystal's structure and ground state.", "r²SCAN puts the magnetic metals Cr, Fe and Co too low in energy beside many of their compounds, so one that has been made can seem unstable, most of all where that element is among its competing phases."], "values": {"sites": {"La1": {"Vzz_1e21_V_per_m2": 9.77, "asymmetry": 0.0, "isotope": "139La", "quadrupole_coupling_size_MHz": 48.6, "highest_NQR_line_MHz": 10.4}, "La2": {"Vzz_1e21_V_per_m2": 9.1, "asymmetry": 0.0, "isotope": "139La", "quadrupole_coupling_size_MHz": 45.3, "highest_NQR_line_MHz": 9.71}, "La3": {"Vzz_1e21_V_per_m2": 7.43, "asymmetry": 0.31, "isotope": "139La", "quadrupole_coupling_size_MHz": 37.0, "highest_NQR_line_MHz": 7.85}, "La4": {"Vzz_1e21_V_per_m2": 6.51, "asymmetry": 0.07, "isotope": "139La", "quadrupole_coupling_size_MHz": 32.4, "highest_NQR_line_MHz": 6.95}, "La5": {"Vzz_1e21_V_per_m2": 5.41, "asymmetry": 0.34, "isotope": "139La", "quadrupole_coupling_size_MHz": 26.9, "highest_NQR_line_MHz": 5.7}, "La6": {"Vzz_1e21_V_per_m2": 4.2, "asymmetry": 0.22, "isotope": "139La", "quadrupole_coupling_size_MHz": 20.9, "highest_NQR_line_MHz": 4.46}, "Co1": {"Vzz_1e21_V_per_m2": 9.59, "asymmetry": 0.0, "isotope": "59Co", "quadrupole_coupling_size_MHz": 97.4, "highest_NQR_line_MHz": 20.9}, "Co2": {"Vzz_1e21_V_per_m2": 9.18, "asymmetry": 0.0, "isotope": "59Co", "quadrupole_coupling_size_MHz": 93.2, "highest_NQR_line_MHz": 20.0}, "Co3": {"Vzz_1e21_V_per_m2": 0.92, "asymmetry": 0.0, "isotope": "59Co", "quadrupole_coupling_size_MHz": 9.3, "highest_NQR_line_MHz": 1.99}, "Pt1": {"Vzz_1e21_V_per_m2": 18.8, "asymmetry": 0.54, "Vzz_axis": "at 32° to its shortest bond (to La)"}, "Pt2": {"Vzz_1e21_V_per_m2": 17.2, "asymmetry": 0.02, "Vzz_axis": "at 32° to its shortest bond (to La)"}}}, "structure": {"cell": {"a": 10.195, "c": 7.096}, "sites": [["La", "1a", 0, 0, 0], ["La", "1b", "1/3", "2/3", 0.4906], ["La", "3d", 0.124, 0.876, 0.4397], ["La", "3d", 0.2088, 0.7912, 0.9326], ["La", "3d", 0.5363, 0.4637, 0.2579], ["La", "3d", 0.7963, 0.2037, 0.7728], ["Co", "1a", 0, 0, 0.664], ["Co", "1b", "1/3", "2/3", 0.1581], ["Co", "1c", "2/3", "1/3", 0.0367], ["Pt", "3d", 0.4803, 0.5197, 0.6754], ["Pt", "3d", 0.8526, 0.1474, 0.1811]], "relaxed_in": "r²SCAN", "starting_structure": "a calculated one from the Alexandria database"}, "ground_state": {"method": "r²SCAN", "program": "dft", "energy_above_hull_meV_per_atom": 56, "magnetic_order": "none"}, "notes_on_the_results": {"notes": ["By Löwdin's projections in the DFT code, Pt1's d orbitals hold 8.98 electrons, and dxy + dx²−y² − (dxz + dyz)/2 − dz² is +0.03, with z along the axis of Vzz; Pt2's d orbitals hold 8.96 electrons, and dxy + dx²−y² − (dxz + dyz)/2 − dz² is +0.03, with z along the axis of Vzz. These counts move charge from anions to cations, so they compare only between sites with like neighbours, and to about 0.03 electron. A positive imbalance makes Vzz more positive, but uneven p orbitals, which aren't counted, often outweigh it.", "The gradient at Pt1 and Pt2 is what is left of large parts that cancel.", "At La1, La2, La3, La4, La5, La6, Co1, Co2 and Co3, a coarser mesh of k-points may change the gradient by up to a quarter, or by 0.04 × 10²¹ V/m² where it is small.", "We haven't compared a gradient at Pt1 and Pt2 with measurement, so the known error doesn't cover it."]}, "run_times": {"this_property": ["r²SCAN single point with electric field gradients (23 atoms, 432 k-points): 98 s on 16 vCPUs (Intel Xeon).", "r²SCAN single point with electric field gradients on a coarser k-mesh as a check (23 atoms, 175 k-points): 6.7 min on 4 vCPUs (Intel Xeon).", "r²SCAN single point (23 atoms, 175 k-points): 1.7 min on 16 vCPUs (Intel Xeon).", "Together these used 80 vCPU-minutes."]}}